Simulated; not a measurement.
{"formula": "Sc4NbRu5", "space_group": "P4/mmm", "property": "electric field gradients and quadrupole couplings", "method": {"name": "r²SCAN", "program": "dft", "known_error": "In our tests on 74 crystals, 83 quadrupole couplings of various elements lay typically 10% from the measured ones, and within 25% four times in five, though small ones can be far off."}, "notes": ["The gradients are for atoms at rest. Vzz is the tensor's principal value of largest size. A coupling is the size of eQVzz/h, for the isotope's tabulated quadrupole moment Q (Stone, IAEA, INDC(NDS)-0833, 2021). A site's number counts its element's sites in the structure's order."], "caution": "Some of these results are doubtful; see the notes after them.", "structure": {"cell": {"a": 3.179, "c": 16.025}, "sites": [["Sc", "2g", 0, 0, 0.2028], ["Sc", "2g", 0, 0, 0.4006], ["Nb", "1a", 0, 0, 0], ["Ru", "1d", 0.5, 0.5, 0.5], ["Ru", "2h", 0.5, 0.5, 0.0934], ["Ru", "2h", 0.5, 0.5, 0.2979]], "relaxed_in": "r²SCAN", "starting_structure": "a calculated one from the Alexandria database"}, "values": {"sites": {"Sc1": {"Vzz_1e21_V_per_m2": 0.02}, "Sc2": {"Vzz_1e21_V_per_m2": 0.17, "asymmetry": 0.0, "isotope": "45Sc", "quadrupole_coupling_size_MHz": 0.916, "highest_NQR_line_MHz": 0.196}, "Nb": {"Vzz_1e21_V_per_m2": 0.33, "asymmetry": 0.0, "Vzz_axis": "along c", "isotope": "93Nb", "quadrupole_coupling_size_MHz": 2.53, "highest_NQR_line_MHz": 0.422}, "Ru1": {"Vzz_1e21_V_per_m2": -1.37, "asymmetry": 0.0, "isotope": "101Ru", "quadrupole_coupling_size_MHz": 15.2, "highest_NQR_line_MHz": 4.57}, "Ru2": {"Vzz_1e21_V_per_m2": -2.38, "asymmetry": 0.0, "isotope": "101Ru", "quadrupole_coupling_size_MHz": 26.5, "highest_NQR_line_MHz": 7.95}, "Ru3": {"Vzz_1e21_V_per_m2": -0.12, "asymmetry": 0.0, "isotope": "101Ru", "quadrupole_coupling_size_MHz": 1.35, "highest_NQR_line_MHz": 0.406}}}, "ground_state": {"method": "r²SCAN", "program": "dft", "energy_above_hull_meV_per_atom": 22, "magnetic_order": "none"}, "notes_on_the_results": {"notes": ["At Nb, a coarser mesh of k-points changes the gradient by 7%.", "By Löwdin's projections, Nb's d orbitals hold 4.10 electrons, and dxy + dx²−y² − (dxz + dyz)/2 − dz² is 0.00, with z along the axis of Vzz. These counts move charge from anions to cations, so they compare only between sites with like neighbours, and to about 0.03 electron. A positive imbalance makes Vzz more positive, but uneven p orbitals, which aren't counted, often outweigh it.", "At Sc1, Sc2, Ru1, Ru2 and Ru3, a coarser mesh of k-points may change the gradient by up to a quarter, or by 0.04 × 10²¹ V/m² where it is small.", "At Sc1 the asymmetry comes out as 0.00, and 45Sc's coupling and highest NQR line as 0.112 and 0.024 MHz. Only Vzz is given as a value, and it shows only that the gradient is near zero, since in a metal so small a one may be mostly the k-mesh's noise."]}, "run_times": {"this_property": ["r²SCAN single point with electric field gradients (10 atoms, 2,592 k-points): 18 s on 16 vCPUs (AMD EPYC).", "r²SCAN single point with electric field gradients (10 atoms, 1,176 k-points): 28 s on 4 vCPUs (AMD EPYC).", "r²SCAN single point (10 atoms, 512 k-points): 27 s on 4 vCPUs (AMD EPYC).", "Together these used 8.5 vCPU-minutes."]}}